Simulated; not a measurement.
{"formula": "Ti3FeNi2", "space_group": "Cmmm", "property": "altermagnetism and spin splitting", "method": {"name": "r²SCAN", "program": "dft", "known_error": "Its classing of a given order agreed with a second analysis for all 137 antiferromagnets in our tests, so it is as sure as the calculated order and structure."}, "notes": ["The remaining notes are on the crystal's structure and ground state.", "r²SCAN puts the magnetic metals Cr, Fe and Co too low in energy beside many of their compounds, so one that has been made can seem unstable, most of all where that element is among its competing phases.", "r²SCAN can give a metal moments that are too large, or that the real one lacks, and can choose the wrong order."], "values": {"is_altermagnet": false, "largest_spin_moment_within_a_sphere_μB": 1.71}, "structure": {"cell": {"a": 4.213, "b": 12.639, "c": 3.01}, "sites": [["Ti", "2a", 0, 0, 0], ["Ti", "4i", 0, 0.3373, 0], ["Fe", "2c", 0.5, 0, 0.5], ["Ni", "4j", 0, 0.1725, 0.5]], "relaxed_in": "r²SCAN", "starting_structure": "a calculated one from the Alexandria database"}, "ground_state": {"method": "r²SCAN", "program": "dft", "energy_above_hull_meV_per_atom": 45, "magnetic_order": "antiferromagnetic"}, "notes_on_the_results": {"notes": ["In the calculated order, spins are parallel out to 6.02 Å, and opposed in all of the Fe–Fe pairs at 6.66 Å and in all at 7.31 Å. The real crystal's pattern can be another.", "It isn't an altermagnet, since a translation takes one spin's atoms to the other's, which makes the two spins' bands the same at every k-point. None of the orders that were searched is one."]}}